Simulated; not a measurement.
{"formula": "ScZrZn", "space_group": "Cmcm", "property": "plasma frequency and Fermi velocity", "method": {"name": "r²SCAN", "program": "The DFT code and BoltzTraP2 26.3.1", "known_error": "In our tests on 28 metals, its plasma frequencies missed the measured ones by 13% in the median and were mostly too high, most of all in the magnets Fe and FeSn, at 1.7 and 2.6 times the measured."}, "notes": ["BoltzTraP2 interpolated the bands from 292 irreducible k-points. The sums over the Fermi surface are at 300 K, without spin–orbit coupling. The plasma frequency is Drude's, unscreened. All electrons are taken to have one mean free path λ, which isn't calculated. Correlations that make electrons heavier are left out."], "structure": {"cell": {"a": 3.237, "b": 17.255, "c": 4.387}, "sites": [["Sc", "4c", 0, 0.1024, 0.25], ["Zr", "4c", 0, 0.289, 0.25], ["Zn", "4c", 0, 0.459, 0.25]], "relaxed_in": "r²SCAN", "starting_structure": "a calculated one from the Alexandria database"}, "values": {"plasma_frequency_eV": 2.72, "rms_fermi_velocity_1e5_m_per_s": 2.92, "resistivity_times_mean_free_path_1e-16_ohm_m2": 21.4, "lowest_plasma_frequency_eV": 2.04, "highest_plasma_frequency_eV": 3.61, "resistivity_times_mean_free_path_along_best_axis_1e-16_ohm_m2": 12.8, "resistivity_times_mean_free_path_along_worst_axis_1e-16_ohm_m2": 34.3}, "ground_state": {"method": "r²SCAN", "program": "dft", "energy_above_hull_meV_per_atom": 70, "magnetic_order": "none"}, "notes_on_the_results": {"notes": ["The plasma frequency is 3.61 eV along a, 2.23 along c and 2.04 along b, with a root mean square of 2.72. On their own k-mesh, these sums have 0.68 states per eV and atom at the Fermi level.", "The resistivity times λ is 12.8 × 10⁻¹⁶ Ω m² along a, 30.4 along c and 34.3 along b, with a harmonic mean of 21.4."]}, "run_times": {"this_property": ["r²SCAN single point with band energies (6 atoms, 384 k-points, bands at 125 k-points): 16 s on 4 vCPUs (Intel Xeon).", "r²SCAN single point with band energies, 2 runs (6 atoms, 384 k-points): 9 s (bands at 320 k-points) and 12 s (bands at 292 k-points) on 16 vCPUs (Intel Xeon).", "BoltzTraP2, band interpolation and Boltzmann transport, 2 runs (6 atoms, 6 bands): 4 s (125 irreducible k-points) and 4 s (292 irreducible k-points) on 4 vCPUs (Intel Xeon).", "Together these used 7.2 vCPU-minutes."]}}